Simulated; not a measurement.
{"material": "TiAl(101) on Ta₂C(01−12) (anti-CdI₂ structure)", "family": "metal films on conducting carbides and nitrides", "design": {"metal": "TiAl(101)", "substrate": "Ta2C(01-12)"}, "interface": "TiAl(101) on Ta₂C(01−12) (anti-CdI₂ structure)", "metal_structure": "L1₀", "model": "A clean film on a clean face, at 0 K. It is strained to a common cell with at least six of its atoms to a layer, and never to a smaller one or a multiple of that, even where the two lattices match, so it usually meets the face at many different sites. The work of adhesion is the work to part them, or twice the metal's surface energy if that is less. The contact angle follows from it by the Young–Dupré equation.", "method": "r²SCAN+rVV10 with PAW at 450 eV, in the DFT code. The learned potential PET-MAD searched for the face's reconstruction and the film's placing, and DFT relaxed the lowest that it found, with the ceramic's lower half held and the film's outer layers rigid. There is no dipole correction. Each material's crystal and surface energy, and an insulator's band edges, were calculated once beforehand, and aren't among this design's timed runs.", "check_against_measurements": {"summary": "The work of adhesion was compared with published wetting, mostly read at second hand (Samsonov 1980, Xiao 1996, Nicholas 1998, Frage 2002, and others). Nearly all is of liquid drops, whose works were divided by 0.78, the median ratio of the liquids' measured tensions to the calculated surface energies. Only six pairs on these crystals were scored, too few for a verdict. Changes between Ag, Cu, Co and Ni on TiN were 0.89 J/m² off, against 1.68 for predicting none. The one change of substrate was 2.7 J/m² off, against a single doubtful angle for Co on ZrN, so the least change is supported only for a change of metal. On TiN and TiC, Ag, Cu, Co and Sn came out 0.5 to 1.2 J/m² too high. Pairs that reacted in the laboratory or were disputed were left out, though some are allowed here, such as Co on TiC. The angle was not scored, and the height is unchecked. Those six are all on the rock salt structure. Two that were found later, Cu on Mo₂C and Ag on Ti₂SnC, were missed by 0.1 and 0.2 J/m². The second was calculated to wet fully, so its value is just twice silver's surface energy. The other structures are unchecked, as are films of Sb, Bi and compounds.", "properties": {"work of adhesion": {"bar": "missed, with an error in a change of 1.30 J/m² where at most 0.45 was allowed, on 4 independent changes where 8 were needed", "least_change_taken_as_resolved": "1.5 J/m²"}}}, "warnings": ["The film is perfectly ordered, and none of its elements is let gather at a face. Its contact angle is only formal."], "work_of_adhesion_J_per_m2": 3.5, "work_to_part_J_per_m2": 3.5, "work_to_part_before_sides_relax_J_per_m2": 4.37, "work_to_part_by_PET_MAD_J_per_m2": 3.06, "given_back_as_sides_relax_J_per_m2": {"film": 0.74, "ceramic": 0.13}, "contact_angle_degrees": 45, "metal_surface_energy_J_per_m2": 2.05, "ceramic_surface_energy_mean_of_both_faces_J_per_m2": 3.46, "first_layer_above_highest_ceramic_atom_angstrom": 1.96, "first_layer_to_nearest_ceramic_atom": {"Al–Ta": {"least_angstrom": 2.59, "mean_angstrom": 2.77, "film_atoms": 8, "film_atoms_near_the_least": 7, "near_means_within_angstrom": 0.35}, "Al–C": {"least_angstrom": 2.2, "mean_angstrom": 3.18, "film_atoms": 8, "film_atoms_near_the_least": 2, "near_means_within_angstrom": 0.35}, "Ti–Ta": {"least_angstrom": 2.6, "mean_angstrom": 2.8, "film_atoms": 8, "film_atoms_near_the_least": 7, "near_means_within_angstrom": 0.35}, "Ti–C": {"least_angstrom": 2.27, "mean_angstrom": 3.08, "film_atoms": 8, "film_atoms_near_the_least": 3, "near_means_within_angstrom": 0.35}}, "in_the_top_angstrom_of_a_cell_of_the_bare_face": "2 Ta and 1 C", "area_angstrom2": 113.2, "film_principal_strains": [0.0447, -0.0217], "angle_as_laid_between_film_shortest_in_plane_bond_and_face_shortest_repeat_degrees": 81.9, "k_mesh": [3, 2, 1], "crystals": ["Ta₂C is indexed in P-3m1, with a = 3.103 Å, c = 4.933 Å, as DFT relaxed it. It started from the Crystallography Open Database's entry 8101059, which PET-MAD relaxed first.", "TiAl is indexed in P4/mmm, with a = 2.806 Å, c = 4.057 Å, as DFT relaxed it. It started from the Materials Project's entry mp-1953, which PET-MAD relaxed first."], "structure_relaxed_by_PET_MAD": {"cell_angstrom": [[-6.206, 7.295, 0.0], [-9.308, -7.295, 0.0], [0.0, 0.0, 27.728]], "elements": ["Ta", "Ta", "Ta", "Ta", "Ta", "C", "C", "C", "C", "C", "Ta", "Ta", "Ta", "Ta", "Ta", "Ta", "Ta", "Ta", "Ta", "Ta", "C", "C", "C", "C", "C", "Ta", "Ta", "Ta", "Ta", "Ta", "Ta", "Ta", "Ta", "Ta", "Ta", "C", "C", "C", "C", "C", "Ta", "Ta", "Ta", "Ta", "Ta", "Ta", "Ta", "Ta", "Ta", "Ta", "C", "C", "C", "C", "C", "Ta", "Ta", "Ta", "Ta", "Ta", "Ta", "Ta", "Ta", "Ta", "Ta", "C", "C", "C", "C", "C", "Ta", "Ta", "Ta", "Ta", "Ta", "Ti", "Ti", "Ti", "Ti", "Ti", "Ti", "Ti", "Ti", "Al", "Al", "Al", "Al", "Al", "Al", "Al", "Al", "Ti", "Ti", "Ti", "Ti", "Ti", "Ti", "Ti", "Ti", "Al", "Al", "Al", "Al", "Al", "Al", "Al", "Al", "Ti", "Ti", "Ti", "Ti", "Ti", "Ti", "Ti", "Ti", "Al", "Al", "Al", "Al", "Al", "Al", "Al", "Al", "Ti", "Ti", "Ti", "Ti", "Ti", "Ti", "Ti", "Ti", "Al", "Al", "Al", "Al", "Al", "Al", "Al", "Al"], "positions_angstrom": [[-4.653, -1.872, 5.5], [-7.756, 5.422, 5.5], [-4.653, 5.422, 5.5], [-10.859, -1.872, 5.5], [-7.756, -1.872, 5.5], [-6.204, -3.366, 5.597], [-9.307, 3.929, 5.597], [-6.204, 3.929, 5.597], [-12.41, -3.366, 5.597], [-9.307, -3.366, 5.597], [-10.858, 2.494, 6.101], [-7.756, 2.494, 6.101], [-4.653, 2.494, 6.101], [-10.858, -4.801, 6.101], [-7.756, -4.801, 6.101], [-12.411, 0.162, 7.158], [-9.308, 0.162, 7.158], [-6.205, 0.162, 7.158], [-3.102, 0.162, 7.158], [-9.308, -7.133, 7.158], [-4.653, -1.349, 7.527], [-7.756, 5.945, 7.527], [-13.962, -1.349, 7.527], [-10.859, -1.349, 7.527], [-7.756, -1.349, 7.527], [-6.205, -2.846, 7.847], [-9.308, 4.449, 7.847], [-6.205, 4.449, 7.847], [-12.41, -2.846, 7.847], [-9.308, -2.846, 7.847], [-10.86, 2.131, 8.99], [-7.757, 2.131, 8.99], [-4.654, 2.131, 8.99], [-10.86, -5.164, 8.99], [-7.757, -5.164, 8.99], [-12.411, 0.624, 9.308], [-9.308, 0.624, 9.308], [-6.206, 0.624, 9.308], [-3.103, 0.624, 9.308], [-9.308, -6.671, 9.308], [-4.656, -0.877, 9.642], [-1.544, -0.883, 9.652], [-13.96, -0.881, 9.648], [-10.861, -0.879, 9.659], [-7.763, -0.87, 9.644], [-6.202, -3.158, 10.755], [-9.299, 4.144, 10.818], [-6.198, 4.125, 10.826], [-12.406, -3.211, 10.792], [-9.312, -3.175, 10.822], [-10.863, 2.625, 11.093], [-7.766, 2.623, 11.116], [-4.654, 2.594, 11.113], [-10.852, -4.713, 11.093], [-7.748, -4.676, 11.085], [-12.417, 1.083, 11.486], [-9.332, 1.114, 11.483], [-6.219, 1.099, 11.469], [-3.098, 1.061, 11.468], [-9.288, -6.221, 11.478], [-4.686, -1.162, 12.705], [-7.739, 6.135, 12.782], [-13.909, -1.211, 12.632], [-10.87, -1.214, 12.691], [-7.8, -1.171, 12.633], [-6.241, -2.595, 12.89], [-9.327, 4.644, 12.98], [-6.149, 4.631, 12.996], [-12.363, -2.741, 12.944], [-9.296, -2.654, 13.114], [-10.91, 3.164, 13.15], [-7.758, 3.163, 13.181], [-4.613, 3.054, 13.213], [-10.774, -4.214, 13.154], [-7.713, -4.128, 13.133], [-18.983, -2.863, 15.214], [-24.598, -3.872, 15.454], [-14.923, 0.802, 14.694], [-19.702, -0.092, 15.265], [-24.937, -1.273, 15.146], [-20.248, 2.554, 15.741], [-25.087, 1.414, 14.927], [-21.143, 5.128, 15.126], [-21.749, -4.838, 15.365], [-17.606, 1.753, 15.426], [-17.169, -0.844, 15.504], [-21.896, -2.102, 15.027], [-18.289, 4.451, 15.123], [-22.24, 0.749, 14.475], [-27.739, -0.164, 14.978], [-22.907, 3.173, 15.741], [-22.932, -3.504, 17.628], [-18.664, 2.925, 17.734], [-18.373, 0.197, 17.664], [-23.342, -0.842, 17.496], [-19.106, 5.624, 17.518], [-23.806, 1.839, 17.693], [-22.604, -6.253, 17.519], [-17.865, -2.559, 17.68], [-20.202, -4.424, 17.555], [-15.968, 1.93, 17.623], [-15.576, -0.732, 17.583], [-20.592, -1.724, 17.517], [-25.689, -2.579, 17.599], [-21.081, 0.974, 17.639], [-26.096, 0.13, 17.439], [-21.394, 3.854, 17.738], [-21.382, -3.185, 19.92], [-17.116, 3.198, 19.92], [-16.728, 0.463, 19.92], [-21.77, -0.449, 19.92], [-26.812, -1.361, 19.92], [-22.158, 2.286, 19.92], [-20.994, -5.92, 19.92], [-16.34, -2.273, 19.92], [-18.667, -4.097, 19.92], [-23.709, -5.008, 19.92], [-14.013, -0.449, 19.92], [-19.055, -1.361, 19.92], [-24.097, -2.273, 19.92], [-19.443, 1.374, 19.92], [-24.485, 0.463, 19.92], [-19.831, 4.11, 19.92], [-19.75, -2.89, 22.228], [-24.793, -3.802, 22.228], [-15.096, 0.758, 22.228], [-20.138, -0.154, 22.228], [-25.18, -1.066, 22.228], [-20.526, 2.581, 22.228], [-25.568, 1.67, 22.228], [-20.914, 5.317, 22.228], [-22.078, -4.713, 22.228], [-17.811, 1.67, 22.228], [-17.423, -1.066, 22.228], [-22.466, -1.978, 22.228], [-18.199, 4.405, 22.228], [-22.853, 0.758, 22.228], [-27.895, -0.154, 22.228], [-23.241, 3.493, 22.228]]}, "structure_relaxed_by_DFT": {"cell_angstrom": [[-6.206, 7.295, 0.0], [-9.308, -7.295, 0.0], [0.0, 0.0, 27.728]], "elements": ["Ta", "Ta", "Ta", "Ta", "Ta", "C", "C", "C", "C", "C", "Ta", "Ta", "Ta", "Ta", "Ta", "Ta", "Ta", "Ta", "Ta", "Ta", "C", "C", "C", "C", "C", "Ta", "Ta", "Ta", "Ta", "Ta", "Ta", "Ta", "Ta", "Ta", "Ta", "C", "C", "C", "C", "C", "Ta", "Ta", "Ta", "Ta", "Ta", "Ta", "Ta", "Ta", "Ta", "Ta", "C", "C", "C", "C", "C", "Ta", "Ta", "Ta", "Ta", "Ta", "Ta", "Ta", "Ta", "Ta", "Ta", "C", "C", "C", "C", "C", "Ta", "Ta", "Ta", "Ta", "Ta", "Ti", "Ti", "Ti", "Ti", "Ti", "Ti", "Ti", "Ti", "Al", "Al", "Al", "Al", "Al", "Al", "Al", "Al", "Ti", "Ti", "Ti", "Ti", "Ti", "Ti", "Ti", "Ti", "Al", "Al", "Al", "Al", "Al", "Al", "Al", "Al", "Ti", "Ti", "Ti", "Ti", "Ti", "Ti", "Ti", "Ti", "Al", "Al", "Al", "Al", "Al", "Al", "Al", "Al", "Ti", "Ti", "Ti", "Ti", "Ti", "Ti", "Ti", "Ti", "Al", "Al", "Al", "Al", "Al", "Al", "Al", "Al"], "positions_angstrom": [[-4.653, -1.872, 5.5], [-7.756, 5.422, 5.5], [-4.653, 5.422, 5.5], [-10.859, -1.872, 5.5], [-7.756, -1.872, 5.5], [-6.204, -3.366, 5.597], [-9.307, 3.929, 5.597], [-6.204, 3.929, 5.597], [-12.41, -3.366, 5.597], [-9.307, -3.366, 5.597], [-10.858, 2.494, 6.101], [-7.756, 2.494, 6.101], [-4.653, 2.494, 6.101], [-10.858, -4.801, 6.101], [-7.756, -4.801, 6.101], [-12.411, 0.162, 7.158], [-9.308, 0.162, 7.158], [-6.205, 0.162, 7.158], [-3.102, 0.162, 7.158], [-9.308, -7.133, 7.158], [-4.653, -1.349, 7.527], [-7.756, 5.945, 7.527], [-13.962, -1.349, 7.527], [-10.859, -1.349, 7.527], [-7.756, -1.349, 7.527], [-6.205, -2.846, 7.847], [-9.308, 4.449, 7.847], [-6.205, 4.449, 7.847], [-12.41, -2.846, 7.847], [-9.308, -2.846, 7.847], [-10.86, 2.131, 8.99], [-7.757, 2.131, 8.99], [-4.654, 2.131, 8.99], [-10.86, -5.164, 8.99], [-7.757, -5.164, 8.99], [-12.411, 0.624, 9.308], [-9.308, 0.624, 9.308], [-6.206, 0.624, 9.308], [-3.103, 0.624, 9.308], [-9.308, -6.671, 9.308], [-4.657, -0.88, 9.613], [-1.546, -0.886, 9.627], [-13.957, -0.885, 9.622], [-10.865, -0.882, 9.631], [-7.766, -0.876, 9.616], [-6.208, -3.166, 10.748], [-9.31, 4.132, 10.808], [-6.19, 4.13, 10.803], [-12.403, -3.212, 10.798], [-9.319, -3.192, 10.788], [-10.87, 2.62, 11.08], [-7.764, 2.624, 11.094], [-4.651, 2.594, 11.088], [-10.853, -4.72, 11.083], [-7.757, -4.68, 11.074], [-12.422, 1.083, 11.47], [-9.327, 1.111, 11.463], [-6.214, 1.102, 11.416], [-3.105, 1.052, 11.442], [-9.29, -6.225, 11.449], [-4.686, -1.176, 12.658], [-7.75, 6.12, 12.745], [-13.914, -1.208, 12.586], [-10.874, -1.226, 12.622], [-7.795, -1.175, 12.574], [-6.24, -2.6, 12.851], [-9.32, 4.623, 12.949], [-6.162, 4.637, 12.959], [-12.383, -2.734, 12.92], [-9.304, -2.652, 13.071], [-10.908, 3.162, 13.143], [-7.751, 3.153, 13.16], [-4.631, 3.052, 13.202], [-10.78, -4.204, 13.149], [-7.719, -4.117, 13.115], [-18.998, -2.894, 15.201], [-24.603, -3.923, 15.44], [-14.951, 0.767, 14.594], [-19.658, -0.086, 15.202], [-24.989, -1.356, 15.098], [-20.205, 2.55, 15.751], [-25.028, 1.362, 14.89], [-21.122, 5.108, 15.108], [-21.772, -4.855, 15.334], [-17.581, 1.724, 15.406], [-17.155, -0.891, 15.488], [-21.886, -2.101, 14.987], [-18.256, 4.44, 15.15], [-22.106, 0.806, 14.286], [-27.735, -0.16, 14.885], [-22.879, 3.106, 15.717], [-22.919, -3.509, 17.618], [-18.612, 2.921, 17.723], [-18.364, 0.185, 17.644], [-23.361, -0.827, 17.483], [-19.096, 5.625, 17.49], [-23.81, 1.858, 17.711], [-22.608, -6.264, 17.503], [-17.858, -2.565, 17.655], [-20.207, -4.433, 17.521], [-15.959, 1.93, 17.612], [-15.57, -0.743, 17.559], [-20.593, -1.712, 17.493], [-25.673, -2.576, 17.583], [-21.082, 0.95, 17.611], [-26.091, 0.124, 17.406], [-21.382, 3.851, 17.717], [-21.368, -3.179, 19.89], [-17.101, 3.204, 19.89], [-16.713, 0.468, 19.89], [-21.755, -0.444, 19.89], [-26.798, -1.356, 19.89], [-22.143, 2.292, 19.89], [-20.98, -5.915, 19.89], [-16.326, -2.267, 19.89], [-18.653, -4.091, 19.89], [-23.695, -5.003, 19.89], [-13.998, -0.444, 19.89], [-19.041, -1.356, 19.89], [-24.083, -2.267, 19.89], [-19.428, 1.38, 19.89], [-24.47, 0.468, 19.89], [-19.816, 4.116, 19.89], [-19.736, -2.884, 22.198], [-24.778, -3.796, 22.198], [-15.082, 0.763, 22.198], [-20.124, -0.149, 22.198], [-25.166, -1.06, 22.198], [-20.512, 2.587, 22.198], [-25.554, 1.675, 22.198], [-20.9, 5.322, 22.198], [-22.063, -4.708, 22.198], [-17.797, 1.675, 22.198], [-17.409, -1.06, 22.198], [-22.451, -1.972, 22.198], [-18.184, 4.411, 22.198], [-22.839, 0.763, 22.198], [-27.881, -0.149, 22.198], [-23.227, 3.499, 22.198]]}, "run_times": ["search of a film's placings with PET-MAD (139 atoms): 139 s on 16 vCPUs (Intel Xeon).", "r²SCAN+rVV10 relaxation of a slab, 5 runs (64 to 139 atoms): 48 to 470 s each on 16 vCPUs (AMD EPYC, Intel Xeon)."]}